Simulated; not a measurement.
{"formula": "KAg2CrCl6", "space_group": "R3", "property": "effective masses", "method": {"name": "r²SCAN+U+rVV10 without spin–orbit coupling or phonons, as the bare bands' conductivity masses, averaged over each edge's carriers at 300 K", "program": "The DFT code and BoltzTraP2 26.3.1"}, "notes": ["A carrier's mass is the harmonic mean over directions.", "The distance to the next band is the least at one k-point, among the states within 0.1 eV of the edge.", "A density-of-states mass is that of one band with both spins which would hold as many carriers.", "The moments are held in their order, which a real crystal may have lost at 300 K. Another order, even of nearly the same energy, can halve or double a heavy mass.", "These masses can depend strongly on the U, and with the same U two codes differed by a quarter in one of our tests. Real carriers in such a crystal may hop as small polarons, which are left out.", "Coordinates of k are in the reciprocal axes of the conventional cell.", "The remaining notes are on the crystal's structure and ground state.", "In our tests on five chlorides and bromides, the gap in r²SCAN with a U was up to 1.5 eV too narrow.", "r²SCAN+U+rVV10 can choose the wrong magnetic order, or give one to a crystal that really has none."], "caution": "Some of these results are doubtful; see the notes after them.", "structure": {"cell": {"a": 6.777, "c": 18.242}, "sites": [["K", "3a", 0, 0, 0], ["Ag", "3a", 0, 0, 0.1889], ["Ag", "3a", 0, 0, 0.7135], ["Cr", "3a", 0, 0, 0.5146], ["Cl", "9b", 0.0031, 0.2924, 0.4411], ["Cl", "9b", 0.0746, 0.7004, 0.259]], "relaxed_in": "r²SCAN+U+rVV10 (U = 1 eV on Cr)", "starting_structure": "a calculated one from the Alexandria database"}, "values": {"electron_mass_mₑ": 11, "electron_masses_by_direction_mₑ": {"in the ab plane": 8.7, "along c": 27}, "electron_density_of_states_mass_mₑ": 14, "effective_density_of_conduction_states_at_300_K_per_cm3": 1.2e+21, "conduction_bottom_at": "zone-boundary point k = (0, 0.5, 1)", "distance_to_the_next_conduction_band_of_its_spin_eV": 0.02, "distance_to_the_conduction_bottom_of_the_other_spin_eV": 1.21, "hole_mass_mₑ": 3.2, "hole_masses_by_direction_mₑ": {"in the ab plane": 3.6, "along c": 2.6}, "hole_density_of_states_mass_mₑ": 6.9, "effective_density_of_valence_states_at_300_K_per_cm3": 4.6e+20, "valence_top_at": "zone-boundary point k = (0, 0.5, 1)", "distance_to_the_next_valence_band_of_its_spin_eV": 0.0, "distance_to_the_valence_top_of_the_other_spin_eV": 0.03}, "ground_state": {"method": "r²SCAN+U+rVV10", "program": "dft", "energy_above_hull_meV_per_atom": 51, "magnetic_order": "ferromagnetic", "kind_of_order_is_decided_in_this_method": false}, "notes_on_the_results": {"notes": ["The gap of these bands, 1.76 eV, is well under HSE06's, 2.96, but HSE06 can overstate the gaps of such compounds, so either may be the nearer.", "The remaining notes are on the crystal's structure and ground state.", "Started from a learned potential's guess instead, DFT relaxes the crystal into another form, with space group R-3 and 26.15 Å³ per atom, which is 9 meV per atom lower, and which the energy above the hull doesn't count.", "The magnetic order is undecided, since the lowest states are too close to rank with confidence."], "on_the_method": {"known_error": "We have no test on magnets or on bands as narrow as its electrons' and holes', whose masses depend strongly on the functional and the U, and whose real carriers often hop as small polarons."}}, "run_times": {"this_property": ["r²SCAN+U+rVV10 single point with band energies, 6 runs (10 atoms, 200 k-points, spin-polarised): from 22 s (bands at 40 k-points) to 87 s (bands at 320 k-points) on 16 vCPUs (Intel Xeon), summing to 4.7 min.", "BoltzTraP2, band interpolation and Boltzmann transport (10 atoms, 6 bands, 555 irreducible k-points): 8 s on 4 vCPUs (AMD EPYC).", "Together these used 75 vCPU-minutes."]}}